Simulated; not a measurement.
{"title": "the dangling bond of (*Si)₃Si• taking F from C₂F₆, on Si(111), with one H on each top Si atom", "sort": "a dangling bond's halogenation", "process": "chemical etching, by neutral molecules or atoms in a vacuum, with no ions, light or solvent", "equation": "(*Si)₃Si• + C₂F₆(g) → (*Si)₃SiF + CF₃(CF₂)(g)", "notation": "A star marks an atom that is bound to the rest of the solid, a dot a dangling bond, and (g) one molecule or atom in the gas.", "surface": "Si(111), with one H on each top Si atom. On the reacting Si atom, H was taken off, which leaves a dangling bond.", "molecules": ["C₂F₆, hexafluoroethane"], "series": [{"series": "A dangling bond takes a halogen from a molecule (the surface: Si(111), with one H on each top Si atom; the site: 1; the atom's end groups: none; the atom's bonds to the solid: 3)", "what_changes": "the etchant", "here": "C₂F₆"}, {"series": "A dangling bond takes a halogen from a molecule (the etchant: C₂F₆; the atom's end groups: none; the atom's bonds to the solid: 3)", "what_changes": "the surface and its site", "here": "Si(111), with one H on each top Si atom; site 1; (*Si)₃Si"}], "method": {"slab": "The slab was cut from the bulk crystal, with 3 bilayers and an H-capped back. The lowest bilayer and its H are held. For this record DFT relaxed all but the 27 held atoms of the slab's 71 (Si₅₄H₁₇), in a periodic cell of 11.53 by 11.53 Å at 120° (1.15 nm²) that is 27.5 Å high. The cell's sides and the held atoms' places were set beforehand, with our DFT code, another plane-wave PAW code.", "dft": "Plane-wave PAW DFT in VASP 6.6.1, with a cutoff of 500 eV, a 2×2 mesh of k-points shifted from Γ by 0.5 and 0.5 of a step, Gaussian smearing of 0.01 eV and a dipole correction. Each gas is one molecule in a box, at the same cutoff. The PAW datasets are VASP's C_GW_new, F_GW_new, H_GW and Si, whose projectors are applied in real space on slabs. Structures were converged on r²SCAN+rVV10's own forces, to 0.03 eV/Å unless a doubt says otherwise, by our optimiser, in which a learned potential only chooses the next point. Each energy is then a single point from a fresh start, with its total moment held at a whole number. Where a closed shell on a slab had orbitals that polarise easily, or a narrow gap, a start with opposed moments was tried too, and a triplet if that won, if the gap was narrow or, in r²SCAN+rVV10, if one atom had filled and empty levels close together. A molecule with a small gap was tried at other total moments. Other methods began from r²SCAN+rVV10's moments, and on a slab kept an open shell's total. The lowest state is given, and that search can miss a lower one. The values in HSE06-D3(BJ), rev-vdW-DF2 and RPBE are such single points on r²SCAN+rVV10's structures, and not those methods' own minima or saddles. RPBE has no dispersion term, so can put a state that dispersion binds, as it does a large adsorbed molecule, far too high. Short launches in RPBE start each run, seed its spins, and print the charges of r²SCAN+rVV10's orbitals, which they then hold still. Their energies and forces, of which VASP can warn, aren't used. HSE06's exact exchange is on VASP's coarser grid (PRECFOCK = Fast), which by an estimate puts about 1% of such cases off by 0.02 to 0.05 eV, or over 10% of a small value.", "search": "Paths were searched with the potential PET-MAD (PET-MAD-S 1.6, learned from r²SCAN without spin), with D3(BJ) added. From 1 choice of reacting atoms it relaxed 107 poses with the bonds half made, tried to climb from 13 of them to saddles, and drove the bonds from 10 other starts, and found 14 paths, repeats included. 2 of the lowest paths were then tried in DFT. The record gives one that runs downhill from the gas if there is one, and otherwise the lowest, preferring those without side reactions. Each saddle has a negative curvature in DFT, and was followed down on both sides. A lower path, or another reaction altogether, may exist. Any barrier between the gas and the path's start wasn't searched for in DFT. Beside those counts, a second search from 32 new starts, with another learned potential, offered DFT one further path. The lowest product was also sought by a second search, from new starts.", "clusters": "A value “on a cluster” is the slab's in HSE06-D3(BJ), plus the named method's less HSE06-D3(BJ)'s on C2H9F6Si4, which is cut from each structure around the reacting atoms, with H on its 9 cut bonds. A gas is its own cluster. Those runs are PySCF's, all-electron and scalar-relativistic (X2C), with density fitting and no counterpoise correction. The functionals are in x2c-TZVPPall with added diffuse functions, and the VV10 and rVV10 terms are evaluated on densities that were converged without them. Whatever the cluster leaves out, such as most of a molecule's binding by dispersion, stays the hybrid's. As a test of the cut, the change from r²SCAN+rVV10 to HSE06-D3(BJ) in the barrier differs by 0.06 eV between cluster and slab, or 6% of that value. In six steps of deposition, ωB97M-V's values on a cluster lay a mean 0.07 eV (6%) from its values on the whole slab in our DFT code, mostly binding more, and 0.19 eV (25%) for one adsorption.", "zero_point_terms": "They are harmonic, from the vibrations of 12 atoms at and around the reacting bonds, with all the others held. DFT's are from central differences of 0.03 Å, which soften the turning of an X–H, so that a free H₂'s or HF's reads up to about 200i cm⁻¹. "}, "known_errors": ["For five abstractions of H from silanes and germane by H or Br atoms in the gas, whose measured activation energies are 0.03 to 0.22 eV, r²SCAN+rVV10 and HSE06-D3(BJ) gave no barrier, and CCSD(T) on r²SCAN+rVV10's paths was 67% too low, so all missed our mark. These checks, and any counts of repeated searches, are from calculations in our DFT code, another code. The quickest 26 of 28 steps that were searched afresh in both codes had the same sort of outcome, though in one a search found only a part of the path. Their r²SCAN+rVV10 barriers and other energies differed by a mean 0.018 eV (under 2%), and by at most 0.05 eV but for two reaction energies (0.13 and 0.28 eV), whose searches probably found different products. The other 2 weren't compared.", "In a random 44 steps with a whole barrier, a harder search from another seed moved that by a mean 0.04 eV (3%), and lowered no highest saddle by over 0.05 eV, but in two it found only a barrier 0.3 or 0.5 eV (5 or 48%) higher. Of eight with a partial or stray path, it lowered one by 1.05 eV (75% of those barriers' mean). Of 11 with no barrier, it gave a saddle in one. ", "Energies are electronic ones, extrapolated to no smearing, with no zero-point, thermal or entropy terms and no spin–orbit coupling. They hold for this slab and coverage, and the slab's size wasn't varied for this case."], "doubts": ["Semilocal DFT spreads an unpaired electron too widely, which usually lowers a radical's barriers, and can remove them."], "reacting_bonds": {"mechanism_searched": "The reacting Si atom takes F from the molecule, whose rest leaves as a radical.", "site_and_mechanism": "directly", "bonds_to_form": ["Si46–F72"], "bonds_to_break": ["F72–C73"]}, "outcome": "One saddle was found on the path.", "values": [{"quantity": "barrier", "definition": "The energy of the saddle less that of the path's start.", "eV": {"r²SCAN+rVV10": 1.05, "HSE06-D3(BJ)": 1.34, "rev-vdW-DF2": 0.85, "RPBE": 1.02, "ωB97M-V on a cluster": 1.43}, "agreement": "The slab's 3 methods with dispersion span 0.49 eV, or 47% of r²SCAN+rVV10's value.", "zero_point_term_to_add_eV": {"r²SCAN+rVV10": -0.07}}, {"quantity": "saddle's energy from the gas", "definition": "The energy of the saddle less that of the reactants apart. It's negative where the saddle lies below the gas's level.", "eV": {"r²SCAN+rVV10": 0.88, "HSE06-D3(BJ)": 1.18, "rev-vdW-DF2": 0.68, "RPBE": 1.06, "ωB97M-V on a cluster": 1.28}, "agreement": "The slab's 3 methods with dispersion agree on the sign, and span 0.50 eV, or 57% of r²SCAN+rVV10's value. RPBE, without dispersion, has the same sign as r²SCAN+rVV10.", "zero_point_term_to_add_eV": {"r²SCAN+rVV10": -0.06}}, {"quantity": "reverse barrier", "definition": "The energy of the saddle less that of the path's end.", "eV": {"r²SCAN+rVV10": 1.61, "HSE06-D3(BJ)": 1.74, "rev-vdW-DF2": 1.33, "RPBE": 1.47, "ωB97M-V on a cluster": 1.91}, "agreement": "The slab's 3 methods with dispersion span 0.41 eV, or 25% of r²SCAN+rVV10's value.", "zero_point_term_to_add_eV": {"r²SCAN+rVV10": -0.02}}, {"quantity": "largest rise", "definition": "Each method's own largest rise from one state to a later one, between the reactants and the products, among the states that it calculated. In r²SCAN+rVV10 it's from the path's start to the saddle.", "eV": {"r²SCAN+rVV10": 1.05, "HSE06-D3(BJ)": 1.34, "rev-vdW-DF2": 0.85, "RPBE": 1.06, "ωB97M-V on a cluster": 1.43}, "agreement": "The slab's 3 methods with dispersion span 0.49 eV, or 47% of r²SCAN+rVV10's value.", "zero_point_term_to_add_eV": {"r²SCAN+rVV10": -0.07}}, {"quantity": "adsorption energy", "definition": "The energy of the path's start less that of the reactants apart. It's negative where the gas binds, before it reacts. Only places near the reacting sites were searched.", "eV": {"r²SCAN+rVV10": -0.17, "HSE06-D3(BJ)": -0.16, "rev-vdW-DF2": -0.17, "RPBE": 0.04, "ωB97M-V on a cluster": -0.15}, "agreement": "The slab's 3 methods with dispersion agree on the sign, and span 0.01 eV, or 6% of r²SCAN+rVV10's value. RPBE, without dispersion, has the opposite sign to r²SCAN+rVV10.", "zero_point_term_to_add_eV": {"r²SCAN+rVV10": 0.01}}, {"quantity": "reaction energy", "definition": "The energy of the products apart less that of the reactants apart. It's negative where the step releases energy. The surface after was relaxed from this path's end, and may not be in its lowest form.", "eV": {"r²SCAN+rVV10": -0.48, "HSE06-D3(BJ)": -0.36, "rev-vdW-DF2": -0.43, "RPBE": -0.5, "ωB97M-V on a cluster": -0.42}, "agreement": "The slab's 3 methods with dispersion agree on the sign, and span 0.12 eV, or 25% of r²SCAN+rVV10's value. RPBE, without dispersion, has the same sign as r²SCAN+rVV10.", "zero_point_term_to_add_eV": {"r²SCAN+rVV10": -0.05}}, {"quantity": "reaction energy before anything leaves", "definition": "The energy of the path's end less that of the reactants apart.", "eV": {"r²SCAN+rVV10": -0.72, "HSE06-D3(BJ)": -0.56, "rev-vdW-DF2": -0.65, "RPBE": -0.41, "ωB97M-V on a cluster": -0.63}, "agreement": "The slab's 3 methods with dispersion agree on the sign, and span 0.16 eV, or 22% of r²SCAN+rVV10's value. RPBE, without dispersion, has the same sign as r²SCAN+rVV10.", "zero_point_term_to_add_eV": {"r²SCAN+rVV10": -0.04}}, {"quantity": "desorption energy of what leaves", "definition": "The energy of the products apart less that of the path's end. It includes the surface's relaxation afterwards, and no barrier to it was searched for.", "eV": {"r²SCAN+rVV10": 0.24, "HSE06-D3(BJ)": 0.2, "rev-vdW-DF2": 0.22, "RPBE": -0.08, "ωB97M-V on a cluster": 0.21}, "agreement": "The slab's 3 methods with dispersion agree on the sign, and span 0.04 eV, or 17% of r²SCAN+rVV10's value. RPBE, without dispersion, has the opposite sign to r²SCAN+rVV10.", "zero_point_term_to_add_eV": {"r²SCAN+rVV10": -0.01}}], "rate_constants": {"about": "log₁₀ of rates in s⁻¹ over one saddle at one site, by harmonic transition-state theory. Each takes its method's energies, and r²SCAN+rVV10's quantum vibrations of the atoms that the zero-point terms cover, with those under 50 cm⁻¹ raised to that. The spread is that of the methods with dispersion. It isn't the whole error, since tunnelling, other paths, anharmonic motion and the other atoms' entropy are left out. None is given where a barrier is too low for the theory, or from a molecule that the method binds by under 3kT. They haven't been checked against measurements, and aren't rates of growth or etching.", "tables": [{"of": "From the gas over the saddle. It's for a free site and an ideal gas at 1 Torr, and holds while adsorbed molecules mostly desorb again. None is given where they would mostly fill the site.", "rates": [{"celsius": 25, "log10_per_second": {"r²SCAN+rVV10": -13.0, "HSE06-D3(BJ)": -18.1, "rev-vdW-DF2": -9.6, "RPBE": -16.0, "ωB97M-V on a cluster": -19.7}, "spread_in_decades": 10.1}, {"celsius": 250, "log10_per_second": {"r²SCAN+rVV10": -6.4, "HSE06-D3(BJ)": -9.3, "rev-vdW-DF2": -4.5, "RPBE": -8.1, "ωB97M-V on a cluster": -10.2}, "spread_in_decades": 5.7}, {"celsius": 600, "log10_per_second": {"r²SCAN+rVV10": -2.7, "HSE06-D3(BJ)": -4.4, "rev-vdW-DF2": -1.5, "RPBE": -3.7, "ωB97M-V on a cluster": -5.0}, "spread_in_decades": 3.5}]}, {"of": "From the path's start over the saddle. The molecule can desorb instead, so this doesn't rank gases by how readily they react.", "rates": [{"celsius": 25, "log10_per_second": {"r²SCAN+rVV10": -4.2, "HSE06-D3(BJ)": -9.0, "rev-vdW-DF2": -0.7, "RPBE": null, "ωB97M-V on a cluster": -10.5}, "spread_in_decades": 9.8}, {"celsius": 250, "log10_per_second": {"r²SCAN+rVV10": 3.2, "HSE06-D3(BJ)": 0.4, "rev-vdW-DF2": 5.2, "RPBE": null, "ωB97M-V on a cluster": -0.4}, "spread_in_decades": 5.6}]}, {"of": "Backwards from the path's end over the saddle. The molecule can desorb instead, so this doesn't rank gases by how readily they react.", "rates": [{"celsius": 25, "log10_per_second": {"r²SCAN+rVV10": -14.7, "HSE06-D3(BJ)": -17.0, "rev-vdW-DF2": -10.0, "RPBE": null, "ωB97M-V on a cluster": -19.8}, "spread_in_decades": 9.8}, {"celsius": 250, "log10_per_second": {"r²SCAN+rVV10": -3.1, "HSE06-D3(BJ)": -4.4, "rev-vdW-DF2": -0.4, "RPBE": null, "ωB97M-V on a cluster": -6.0}, "spread_in_decades": 5.6}, {"celsius": 600, "log10_per_second": {"r²SCAN+rVV10": 3.1, "HSE06-D3(BJ)": null, "rev-vdW-DF2": null, "RPBE": null, "ωB97M-V on a cluster": null}}]}]}, "notes": ["A separate search over sites and conformers found no product of this equation alone that lies more than 0.05 eV below this path's."], "states": {"about": "All of these are r²SCAN+rVV10's, unless a key names another method. An atom's number is its place in the cell, and a bonded neighbour is any atom within about 1.3 times the sum of the covalent radii, which at a saddle can be a mere contact. Energies count from the surface before the step, with any arriving gas far away. An imaginary wavenumber is from DFT's curvature along a direction that the optimiser's model gave, so its size is roughly a lower limit. Stiff vibrations are the harmonic ones above 1300 cm⁻¹, of the atoms around the reacting bonds alone. An atom's moment is that within its Voronoi cell. A slab's gap and edges are those of the whole thin slab at its k-points, surface states and underside included, so they aren't the material's own. Those points omit Γ, so they can overstate even the slab's gap, and serve only to compare states. Where a molecule has no bound empty level, its LUMO is a state of its box. The dipole is the whole cell's, and is positive where its positive end is on top. Bader's charges are left out where their basins were doubtful, and on a slab with covalent bonds between like atoms, where their signs can mislead. Hirshfeld's are on another scale, and are usually several times smaller. ", "in_order": [{"state": "the surface before the step", "is": "a minimum", "bonded_neighbours_Å": {"Si46": "Si45 2.33, Si37 2.33, Si43 2.33"}, "hirshfeld_charges_e": {"Si46": 0.02}, "moments_muB": {"cell": 1.0, "Si46": 0.67}, "gap_eV": {"r²SCAN+rVV10": 1.1, "HSE06-D3(BJ)": 1.49}, "band_edges_from_the_vacuum_eV": {"r²SCAN+rVV10": {"highest_filled": -5.06, "lowest_empty": -3.96}, "HSE06-D3(BJ)": {"highest_filled": -5.3, "lowest_empty": -3.8}}, "dipole_e_Å": -0.01}, {"state": "the arriving gas", "is": "a molecule of C₂F₆", "lengths_Å": {"F72–C73": 1.33}, "stiff_vibrations_per_cm": [1395], "bonded_neighbours_Å": {"F72": "C73 1.33", "C73": "F72 1.33, F75 1.33, F74 1.33, C76 1.55"}, "hirshfeld_charges_e": {"F72": -0.08, "C73": 0.25}, "homo_lumo_gap_eV": {"r²SCAN+rVV10": 9.82, "HSE06-D3(BJ)": 10.63}}, {"state": "the path's start", "is": "a minimum", "energy_eV": -0.17, "lengths_Å": {"Si46–F72": 3.81, "F72–C73": 1.33}, "stiff_vibrations_per_cm": [1392], "bonded_neighbours_Å": {"Si46": "Si37 2.33, Si45 2.33, Si43 2.33", "F72": "C73 1.33", "C73": "F74 1.33, F75 1.33, F72 1.33, C76 1.55"}, "hirshfeld_charges_e": {"Si46": 0.02, "F72": -0.07, "C73": 0.26}, "moments_muB": {"cell": 1.0, "Si46": 0.66}, "gap_eV": {"r²SCAN+rVV10": 1.1, "HSE06-D3(BJ)": 1.5}, "dipole_e_Å": 0.0}, {"state": "the saddle", "is": "a saddle", "energy_eV": 0.88, "lengths_Å": {"Si46–F72": 2.08, "F72–C73": 1.68}, "angles_deg": {"C73–F72–Si46": 179}, "imaginary_wavenumber_per_cm": 680, "stiff_vibrations_per_cm": [1351], "bonded_neighbours_Å": {"Si46": "F72 2.08, Si43 2.32, Si37 2.32, Si45 2.32", "F72": "C73 1.68, Si46 2.08", "C73": "F75 1.31, F74 1.31, F72 1.68, C76 1.52"}, "hirshfeld_charges_e": {"Si46": 0.07, "F72": -0.16, "C73": 0.23}, "moments_muB": {"cell": 1.0, "Si46": 0.36, "C73": 0.28}, "gap_eV": {"r²SCAN+rVV10": 0.8, "HSE06-D3(BJ)": 1.08}, "dipole_e_Å": 0.09}, {"state": "the path's end", "is": "a minimum", "energy_eV": -0.72, "lengths_Å": {"Si46–F72": 1.62, "F72–C73": 2.9}, "stiff_vibrations_per_cm": [1389], "bonded_neighbours_Å": {"Si46": "F72 1.62, Si43 2.35, Si37 2.35, Si45 2.35", "F72": "Si46 1.62", "C73": "F75 1.32, F74 1.32, C76 1.51"}, "hirshfeld_charges_e": {"Si46": 0.17, "F72": -0.19, "C73": 0.16}, "moments_muB": {"cell": 1.0, "C73": 0.72}, "gap_eV": {"r²SCAN+rVV10": 1.42, "HSE06-D3(BJ)": 1.84}, "dipole_e_Å": -0.21}, {"state": "the surface after the step", "is": "a minimum", "lengths_Å": {"Si46–F72": 1.62}, "bonded_neighbours_Å": {"Si46": "F72 1.62, Si45 2.35, Si37 2.35, Si43 2.35", "F72": "Si46 1.62"}, "hirshfeld_charges_e": {"Si46": 0.17, "F72": -0.2}, "gap_eV": {"r²SCAN+rVV10": 1.42, "HSE06-D3(BJ)": 1.84}, "band_edges_from_the_vacuum_eV": {"r²SCAN+rVV10": {"highest_filled": -5.25, "lowest_empty": -3.83}, "HSE06-D3(BJ)": {"highest_filled": -5.5, "lowest_empty": -3.66}}, "dipole_e_Å": -0.13}, {"state": "the leaving gas", "is": "a molecule of C₂F₅", "stiff_vibrations_per_cm": [1388], "bonded_neighbours_Å": {"C73": "F74 1.32, F75 1.32, C76 1.51"}, "hirshfeld_charges_e": {"C73": 0.15}, "moments_muB": {"molecule": 1.0, "C73": 0.74}, "homo_lumo_gap_eV": {"r²SCAN+rVV10": 3.37, "HSE06-D3(BJ)": 4.39}}]}, "structures": {"about": "Positions in Å of the reacting groups and the atoms that hold them, with the vacuum along +z. The minima and saddles are r²SCAN+rVV10's. The slab is periodic in its plane, so two bonded atoms may be printed a cell apart.", "the path's start": "Si37 5.77 5.55 13.77; Si43 1.92 5.55 13.77; Si45 3.84 2.21 13.77; Si46 3.84 4.44 14.45; F72 5.48 5.21 17.81; C73 5.94 5.50 19.03; F74 5.38 4.67 19.91; F75 5.60 6.75 19.34; C76 7.48 5.34 19.07; F77 7.92 5.62 20.30; F78 8.04 6.18 18.20; F79 7.81 4.09 18.76", "the saddle": "Si37 5.77 5.55 13.76; Si43 1.91 5.55 13.76; Si45 3.84 2.21 13.76; Si46 3.84 4.44 14.42; F72 3.84 4.45 16.49; C73 3.82 4.48 18.18; F74 3.16 3.40 18.53; F75 3.19 5.58 18.51; C76 5.29 4.46 18.58; F77 5.40 4.46 19.92; F78 5.90 5.54 18.11; F79 5.88 3.36 18.11", "the path's end": "Si37 5.77 5.55 13.76; Si43 1.91 5.55 13.76; Si45 3.85 2.21 13.76; Si46 3.84 4.44 14.49; F72 3.84 4.45 16.12; C73 5.73 3.75 18.20; F74 4.90 2.72 18.22; F75 5.18 4.84 18.71; C76 7.09 3.44 18.76; F77 7.03 3.08 20.06; F78 7.88 4.52 18.68; F79 7.65 2.43 18.08"}, "run_times": ["search for the step's paths with the learned potential PET-MAD and D3(BJ) (79 atoms): 848 s on 16 vCPUs (AMD EPYC).", "starts for a second search with the learned potential PET-MAD and D3(BJ) (79 atoms): 298 s on 8 vCPUs (AMD EPYC).", "searches for saddles and their ends with a learned potential, and not DFT (79 atoms): 25 s on one shared H100.", "single points on a second search's paths with the learned potential PET-MAD and D3(BJ) (79 atoms): 51 s on 4 vCPUs (Intel Xeon).", "search for the lowest product with the learned potential PET-MAD and D3(BJ) (79 atoms): 107 s on 16 vCPUs (AMD EPYC).", "first guesses at the step's saddles with the learned potential PET-MAD and D3(BJ) (79 atoms): 204 s on 16 vCPUs (AMD EPYC).", "relaxations with a learned potential, and not DFT (72 atoms): 9 s on one shared H100.", "checks of the proposed structures with the learned potential PET-MAD and D3(BJ) (79 atoms): 41 s on 8 vCPUs (Intel Xeon).", "single points of a molecule or a capped cluster in HSE06-D3(BJ), ωB97M-V, r²SCAN+rVV10, in a triple-zeta basis, in PySCF, 4 runs (7 to 14 atoms): 71 to 185 s each on 8 vCPUs (AMD EPYC, Intel Xeon).", "single points of a molecule or a capped cluster in HSE06-D3(BJ), ωB97M-V, r²SCAN+rVV10, in a triple-zeta basis, in PySCF, 3 runs (21 atoms): 370 to 819 s each on 16 vCPUs (AMD EPYC)."]}